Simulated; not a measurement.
{"formula": "AgGa2Sn", "space_group": "C2/c", "property": "plasma frequency and Fermi velocity", "method": {"name": "r²SCAN", "program": "The DFT code and BoltzTraP2 26.3.1", "known_error": "In our tests on 28 metals, its plasma frequencies missed the measured ones by 13% in the median and were mostly too high, most of all in the magnets Fe and FeSn, at 1.7 and 2.6 times the measured."}, "notes": ["BoltzTraP2 interpolated the bands from 7925 irreducible k-points. The sums over the Fermi surface are at 300 K, without spin–orbit coupling. The plasma frequency is Drude's, unscreened. All electrons are taken to have one mean free path λ, which isn't calculated. Correlations that make electrons heavier are left out.", "The remaining notes are on the crystal's structure and ground state.", "r²SCAN puts grey tin, the reference for Sn, about 0.1 eV per atom too far below white tin, the metal (against the real difference in Mehl et al., arXiv:2010.07168). So a metal's formation energy can be about 0.1 eV too high for each Sn atom, as our fit to measured intermetallics also finds, with a wide scatter. That changes its energy above the hull only where elemental Sn is a competing phase."], "values": {"plasma_frequency_eV": 6.99, "rms_fermi_velocity_1e5_m_per_s": 10.5, "resistivity_times_mean_free_path_1e-16_ohm_m2": 11.2, "lowest_plasma_frequency_eV": 5.08, "highest_plasma_frequency_eV": 7.97, "resistivity_times_mean_free_path_along_best_axis_1e-16_ohm_m2": 8.65, "resistivity_times_mean_free_path_along_worst_axis_1e-16_ohm_m2": 19.8}, "structure": {"cell": {"a": 6.62, "b": 11.276, "c": 5.484, "beta": 125.67}, "sites": [["Ag", "4e", 0, 0.0123, 0.25], ["Ga", "8f", 0.0744, 0.2092, 0.0346], ["Sn", "4e", 0, 0.4261, 0.25]], "relaxed_in": "r²SCAN", "starting_structure": "a calculated one from the Alexandria database"}, "ground_state": {"method": "r²SCAN", "program": "dft", "energy_above_hull_meV_per_atom": 130, "magnetic_order": "none"}, "notes_on_the_results": {"notes": ["The plasma frequency is 7.97 eV at 3° from [10−1], 7.56 at 11° from [101] and 5.08 along b, with a root mean square of 6.99. On their own k-mesh, these sums have 0.35 states per eV and atom at the Fermi level.", "The resistivity times λ is 8.65 × 10⁻¹⁶ Ω m² at 7° from [10−1], 9.81 at 6° from [101] and 19.8 along b, with a harmonic mean of 11.2."]}, "run_times": {"this_property": ["r²SCAN single point with band energies, 14 runs (8 atoms, 288 k-points): from 13 s (bands at 137 k-points) to 49 s (bands at 1,585 k-points) on 16 vCPUs, summing to 7.1 min.", "BoltzTraP2, band interpolation and Boltzmann transport, 4 runs (8 atoms, 6 bands): from 12 s (354 irreducible k-points) to 42 s (2,608 irreducible k-points) on 4 vCPUs (AMD EPYC), summing to 85 s.", "BoltzTraP2, band interpolation and Boltzmann transport (8 atoms, 6 bands, 7,925 irreducible k-points): 2.9 min on 32 vCPUs (AMD EPYC).", "Together these used 3.5 vCPU-hours."]}}